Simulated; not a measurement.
{"formula": "Ce4AmO9", "space_group": "Imm2", "property": "Bader charges", "method": {"name": "r²SCAN+U (U = 1 eV on Ce), with Bader's analysis of the density", "program": "our DFT code", "known_error": "In our tests on over 100 crystals, our DFT code's and VASP's mean charges of an element differed by 0.01 e in the median, and by about 0.3 e at most, in perchlorates, where our DFT code's match a calculation with all the electrons."}, "notes": ["Sites are numbered by element in the order of the structure's list, and are given only where an element's atoms differ by 0.05 e or more.", "A Bader charge is not an oxidation state: in a salt it's usually smaller, and in an alloy it also counts how the atoms share the space.", "Our own script averages the atoms' charges, and gives any maximum of the density on a bond between two like atoms of a non-metal or metalloid to those atoms.", "Electrons between the atoms, as in an electride, count as an atom's unless the density has a maximum there.", "The values leave out spin–orbit coupling.", "The remaining notes are on the crystal's structure and ground state.", "One compound that might be among its lowest competing phases, Ce₅Am₁₁O₂₄ (structure by analogy, space group P1, with 40 atoms in its primitive cell), went uncalculated, so the energy above the hull may be too low.", "Nearly all the compounds of Am from which the hull is built are copies of like elements' compounds, so a missing competing phase is likelier than usual.", "A partly filled 5f shell has several states in r²SCAN, and a calculation can end in one that is up to 0.1 eV per atom above the lowest, with another gap and another ranking of the magnetic orders. In our tests against measurement, r²SCAN bound trivalent americium too weakly, by about 0.8 eV for each Am atom, and tetravalent by 0.4. So it can make americium divalent where it really isn't.", "The ground state's moments on americium are the spins alone, without the orbital moments that spin–orbit coupling brings. In trivalent americium, the usual kind, the orbital moment cancels the spin, so americium may really have no moment.", "r²SCAN+U can choose the wrong magnetic order, or give one to a crystal that really has none."], "caution": "The crystal's structure or ground state is in some doubt; see the notes after the results.", "values": {"mean_charges_e": {"Ce": 2.36, "Am": 2.03, "O": -1.27}, "charges_of_unlike_sites_e": {"Ce1": 2.37, "Ce2": 2.34, "O1": -1.3, "O2": -1.32, "O3": -1.25, "O4": -1.25, "O5": -1.26}, "mean_basin_volumes_Å3": {"Ce": 16.0, "Am": 19.6, "O": 13.6}}, "structure": {"cell": {"a": 3.814, "b": 19.574, "c": 5.524}, "sites": [["Ce", "4d", 0, 0.199, 0], ["Ce", "4d", 0, 0.3931, 0.0066], ["Am", "2a", 0, 0, 0.9528], ["O", "2b", 0, 0.5, 0.2135], ["O", "4d", 0, 0.0861, 0.2453], ["O", "4d", 0, 0.104, 0.7436], ["O", "4d", 0, 0.2984, 0.2498], ["O", "4d", 0, 0.3025, 0.7532]], "relaxed_in": "r²SCAN+U (U = 1 eV on Ce)", "starting_structure": "a guess, made by putting other elements into another crystal's structure, with its cell estimated from like compounds, by learned potentials and a fit to DFT's volumes"}, "ground_state": {"method": "r²SCAN+U", "program": "our DFT code", "energy_above_hull_meV_per_atom": 25, "magnetic_order": "ferromagnetic"}, "notes_on_the_results": {"notes": ["The remaining notes are on the crystal's structure and ground state.", "Another structure of this formula, one built by analogy in space group I-4, lies 12 meV per atom below the crystal.", "In its magnetic order, a distortion strains the crystal by up to 0.2% and shifts atoms by up to 0.02 Å, which is averaged out in the structure that is given.", "r²SCAN puts the filled 5f levels of americium too high and the empty ones too low, which can close a gap, and then makes its magnetic order unreliable. Such salts are usually insulators, so the real crystal may well have a gap."]}, "run_times": {"this_property": ["Our DFT code, r²SCAN+U single point with Bader charges (14 atoms, 640 k-points, spin-polarised): 9.4 min on 16 vCPUs (Intel Xeon)."]}}